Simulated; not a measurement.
{"formula": "RbPrS2", "space_group": "R-3m", "property": "effective masses", "method": {"name": "r²SCAN+rVV10 without spin–orbit coupling or phonons, as the bare bands' conductivity masses, averaged over each edge's carriers at 300 K", "program": "Our DFT code and BoltzTraP2 26.3.1", "known_error": "We have no test with 4f electrons in the core, and in our tests against HSE06 with spin–orbit coupling, r²SCAN's mean masses were 8% off for the electrons of 12 semiconductors and 13% off for the holes of nine, which were mostly too light."}, "notes": ["A carrier's mass is the harmonic mean over directions.", "The distance to the next band is the least at one k-point, among the states within 0.1 eV of the edge.", "Real 4f levels, which are left out, can lie within the gap, and then take the place of a band edge.", "Spin–orbit coupling splits a degenerate valence top, and can make the holes' density-of-states mass lighter.", "Coordinates of k are in the reciprocal axes of the conventional cell.", "The remaining notes are on the crystal's structure and ground state.", "Pr is calculated as trivalent, with its 4f electrons held in the core, so their moment and levels are left out. Its PAW file is pslibrary's, regenerated with an added f projector that was set by agreement with VASP.", "The gap in r²SCAN+rVV10 is usually too narrow, but the 4f levels that are left out, above all Pr's and Tb's, can really lie inside a wide gap, and make the real one narrower still."], "structure": {"cell": {"a": 4.229, "c": 22.899}, "sites": [["Rb", "3a", 0, 0, 0], ["Pr", "3b", 0, 0, 0.5], ["S", "6c", 0, 0, 0.2339]], "relaxed_in": "r²SCAN+rVV10", "starting_structure": "a measured one from the Crystallography Open Database"}, "values": {"electron_mass_mₑ": 0.56, "electron_masses_by_direction_mₑ": {"in the ab plane": 0.51, "along c": 0.71}, "electron_density_of_states_mass_mₑ": 1.4, "effective_density_of_conduction_states_at_300_K_per_cm3": 4e+19, "conduction_bottom_at": "zone-boundary point k = (0, 0.5, 1)", "distance_to_the_next_conduction_band_eV": 2.45, "hole_mass_mₑ": 0.96, "hole_masses_by_direction_mₑ": {"in the ab plane": 0.7, "along c": 3.6}, "hole_density_of_states_mass_mₑ": 1.8, "effective_density_of_valence_states_at_300_K_per_cm3": 6.3e+19, "valence_top_at": "Γ", "distance_to_the_next_valence_band_eV": 0.0}, "ground_state": {"method": "r²SCAN+rVV10", "program": "our DFT code", "energy_above_hull_meV_per_atom": 0, "magnetic_order_without_4f_moments": "none"}, "notes_on_the_results": {"notes": ["Two bands meet at the valence top."]}, "run_times": {"this_property": ["Our DFT code, r²SCAN+rVV10 single point with band energies, 6 runs (4 atoms, 100 k-points): from 6 s (bands at 69 k-points) to 12 s (bands at 277 k-points) on 4 vCPUs (AMD EPYC), summing to 49 s.", "BoltzTraP2, band interpolation and Boltzmann transport (4 atoms, 4 bands, 617 irreducible k-points): 39 s on 4 vCPUs (AMD EPYC).", "Together these used 5.9 vCPU-minutes."]}}